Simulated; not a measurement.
{"material": "amorphous Ge₁₆Sn₁₂Se₇₂", "nominal_atomic_percent": {"Ge": 16.0, "Se": 72.0, "Sn": 12.0}, "how_its_cells_were_made": "A learned potential (a NEP) cooled 6 melts of about 100 atoms (starting temperature 1200 K) at 0.7 K/ps, under 0.3 GPa, and another, PET-MAD, annealed them. VASP, in r²SCAN+rVV10 without spin, then relaxed each glass's atoms and volume at 0 K. The melts were cooled under a load, which was chosen to bring six trial glasses near their measured densities. So fast a quench leaves more disorder than a real glass has, and the composition may really crystallise or unmix.", "cell": "Number 5 of 6. One cell's values scatter about the glass's.", "atoms_in_the_cell": {"Ge": 16, "Se": 72, "Sn": 12}, "structure": {"method": "A learned potential's quench, last relaxed in r²SCAN+rVV10 by our DFT code.", "cubic_cell_side_angstrom": 14.648, "positions_angstrom": {"Ge": [[0.94, 0.43, 1.98], [8.7, 9.44, 1.91], [1.35, 9.51, 0.54], [4.71, 13.51, 11.57], [0.53, 6.62, 2.58], [14.56, 5.27, 12.14], [4.06, 3.97, 7.91], [1.86, 13.5, 5.45], [10.07, 12.05, 0.98], [13.01, 11.92, 10.14], [4.25, 0.5, 8.05], [7.42, 3.62, 13.22], [6.88, 6.24, 0.6], [10.56, 3.79, 5.13], [3.44, 14.43, 0.16], [13.1, 4.68, 3.73]], "Se": [[5.57, 10.44, 6.61], [10.36, 9.8, 0.23], [0.91, 13.04, 7.55], [14.37, 10.0, 9.91], [9.88, 3.72, 8.6], [0.64, 4.28, 2.91], [8.7, 8.77, 11.08], [10.67, 9.0, 8.06], [1.32, 7.13, 11.58], [11.59, 12.69, 2.66], [14.14, 10.16, 1.88], [12.19, 7.84, 12.13], [9.15, 11.05, 10.82], [0.92, 10.37, 13.01], [1.54, 13.13, 0.8], [5.31, 13.15, 0.72], [13.56, 0.89, 8.98], [4.5, 11.28, 12.45], [4.73, 5.35, 0.97], [8.64, 5.35, 1.87], [6.45, 12.57, 6.11], [1.97, 7.65, 4.22], [13.47, 4.35, 10.24], [3.04, 2.21, 9.12], [3.79, 0.22, 5.71], [9.35, 5.52, 10.05], [11.91, 11.31, 12.17], [13.9, 12.02, 13.34], [8.48, 8.78, 7.36], [3.89, 13.17, 9.31], [14.6, 1.76, 13.46], [7.48, 5.98, 13.0], [2.94, 1.65, 1.58], [8.8, 12.42, 6.21], [8.22, 0.72, 2.9], [12.78, 6.05, 13.53], [12.91, 6.99, 3.13], [6.91, 2.82, 11.07], [11.23, 3.46, 2.88], [7.97, 11.72, 2.2], [9.49, 8.68, 3.95], [12.12, 7.15, 7.72], [10.94, 2.62, 12.33], [2.6, 4.75, 6.22], [0.86, 5.05, 7.79], [7.15, 8.27, 9.38], [3.29, 0.49, 12.53], [11.33, 0.41, 5.54], [9.54, 1.86, 6.07], [13.77, 9.95, 5.78], [9.42, 2.67, 14.12], [13.93, 14.07, 10.81], [6.98, 14.04, 11.85], [12.75, 4.11, 6.02], [4.53, 5.76, 9.39], [6.51, 1.25, 7.9], [5.99, 2.88, 0.29], [9.61, 13.59, 13.94], [2.79, 8.84, 7.69], [5.6, 7.11, 4.66], [1.3, 3.7, 13.28], [5.98, 3.21, 6.71], [0.16, 0.05, 4.22], [3.49, 10.11, 1.29], [11.85, 11.97, 8.1], [9.29, 14.36, 9.54], [2.82, 11.66, 4.32], [3.82, 10.07, 10.49], [9.07, 5.42, 5.96], [1.37, 7.09, 0.44], [13.68, 1.53, 0.95], [6.69, 8.63, 0.89]], "Sn": [[9.27, 2.09, 10.46], [7.63, 11.67, 13.01], [2.18, 6.77, 9.18], [0.89, 10.04, 3.99], [9.45, 13.43, 3.94], [11.41, 14.47, 8.12], [11.77, 6.3, 10.1], [6.06, 10.96, 9.2], [0.78, 10.47, 7.66], [7.32, 0.36, 0.3], [4.22, 7.67, 2.36], [7.96, 6.59, 3.99]]}}, "density": {"method": "The volume that VASP's r²SCAN+rVV10 gave after the learned potential's quench.", "known_error": "It was about 4% under the measured density in 32 chalcogenide glasses and films.", "g_per_cm3": 4.37}, "thermal_conductivity": {"method": "Calculated by the harmonic theory of Allen and Feldman, in r²SCAN+rVV10 without spin, by our plane-wave PAW DFT code. That relaxed the cell's atoms again at its volume, to 0.003 eV/Å, and found its force constants by perturbation theory, at 300 eV and Γ. They were interpolated to 4×4×4 wavevectors. The long-ranged forces of the Born charges are left out in this cell, and the levels there are smeared by 0.05 eV. A mode's diffusivity sums its couplings to the others by the heat flux, and we gave that sum's delta function a Gaussian's standard deviation of 0.37 meV, which is four spacings of the lower half of the modes. The modes have Bose–Einstein statistics, and the structure is frozen at every temperature. Anharmonicity, the long free paths of sound waves, any electrons' heat and a film's interfaces are left out.", "known_error": "It usually reads low, and it failed its check on changes. For about 35 chalcogenide glasses and films at room temperature, it gave a median of about 0.75 of the measured value, and 0.6 to 1.15 for eight in ten. Most bulk selenides read about 0.7, as did Ge₂Sb₂Te₅, the best-measured film, while one laboratory's films and two Te-rich glasses mostly read high. It followed the changes among bulk Ge–Ga–Se glasses, but among like tellurides it did worse than assuming none. Other temperatures are unchecked, and many such glasses soften or crystallise below 600 K.", "at_300_k_w_per_m_k": 0.132, "along_x_y_and_z_at_300_k_w_per_m_k": [0.0986, 0.154, 0.142], "by_temperature_w_per_m_k": {"100 K": 0.121, "150 K": 0.127, "200 K": 0.13, "250 K": 0.131, "300 K": 0.132, "400 K": 0.132, "500 K": 0.133, "600 K": 0.133}, "notes_on_the_results": {"cautions": ["Its response to a field was very uneven, or off by over 10% by the program's estimate, so it was run again without the field."]}}, "run_times": ["r²SCAN+rVV10 relaxation, perturbation theory with a field and Allen–Feldman sums in our DFT code (100 atoms): 1,114 s on 16 vCPUs (AMD EPYC).", "r²SCAN+rVV10 relaxation, perturbation theory and Allen–Feldman sums in our DFT code (100 atoms): 1,063 s on 16 vCPUs (AMD EPYC)."]}